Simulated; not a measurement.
{"fragment": "COOH", "formula": "CHO2", "covered_by": "chd*, 3 in the cell, or 1.9 a nm²", "abbreviations": {"chd": "1,3-cyclohexadiene, C6H8"}, "face": "Ru(0001)", "about": "Part of a network of reactions for the thermal atomic layer deposition of Ru on itself. The slab was cut from the crystal at rev-vdW-DF2's lattice (a = 2.711, c = 4.276 Å), and is 6.4 Å thick, with its lowest 50% of atoms held. In rev-vdW-DF2's tests of this slab with Cl, CO and an adatom, a finer k-mesh than the energies' moved an energy of adsorption by up to 0.01 eV (0.5%), a wider cell (where the site was the same) by 0.01 eV (0.6%), and more held layers by 0.07 eV (3.3%), where the percentages are of those energies' mean size.", "method": "Plane-wave PAW DFT in our DFT code. rev-vdW-DF2 made the structures and vibrations, from starts that learned potentials proposed, and r²SCAN+rVV10, optB88-vdW and RPBE are single points on those structures. optB88-vdW is close kin to rev-vdW-DF2, so their agreement shows little. RPBE has no dispersion, so it binds large fragments too weakly, to the slab and to each other. A star marks what is adsorbed. Energies are electronic, with no zero-point energy unless they say so. PET-MAD ran with D3 dispersion. The slab is Ru100, with its lowest 50 atoms held, in a cell of 1.59 nm² by 22.5 Å, with a dipole correction. Its k-mesh is 2×2 shifted for structures and 3×3 shifted for energies, which are extrapolated from a Gaussian smearing of 0.2 eV. Each energy had a search for lower electronic states. rev-vdW-DF2's also tested for a magnet, and the other methods have spin only where it found one. In a bond or a structure the slab's atoms are marked (s) and the layer's (l), and z is from the slab's highest atom under the layer alone. Atoms count as bonded within 1.22 times the sum of their covalent radii plus 0.1 Å, and hollows of different stacking aren't told apart. Wavenumbers are with the slab held still, so by the reduced mass the stretch of a bond to one of its atoms is too low, by up to about half where that atom is much the lighter. The layer is held still too, so the stretch of a heavy atom's bond to one of its light atoms can be several times too low. The layer's copies are spectators, and whatever the equation names is added to them. Every structure has that same count, which stay whole on the slab but are arranged anew, and its energy is taken against the layer alone, as its own search arranged it, which needn't be the lowest way. What is added can squeeze the spectators into the rest of a small cell, which can cost more than on a wide face at this coverage. Only a metal atom that is added, bare or in a complex, may bond to spectators, and not if one of its ligands is their like. Any other bond to one counts as another species, and so as another step. Whether such a layer would form, or last at a process's temperature, isn't tested here.", "the_layer_alone_in_rev-vdW-DF2": {"copies_by_their_bonds": {"C to 1 Ru (×3); C to 2 Ru; H to 1 Ru": 3}}, "known_errors": ["Against 9 binding energies of H, O and small molecules on Ru, Rh and Ir, derived from measurements, the mean absolute error was 0.33 eV (29% of the mean size) in rev-vdW-DF2, 0.49 (43%) in r²SCAN+rVV10, 0.33 (29%) in optB88-vdW and 0.29 (25%) in RPBE. In rev-vdW-DF2, all of them were too strong. RPBE's error is mostly that of NH₃ and two alkanes, which it binds too weakly or not at all. In rev-vdW-DF2, 7 differences between them of over 0.2 eV (0.61 on average) were 25% off, and 100% had the right sign. So rev-vdW-DF2 missed our pass mark (0.2 eV and 25%, with differences under 50% off and 85% right in sign). Trends between faces are barely tested. No measured case had a halogen, a precursor or a large ligand, or was on Mo or a compound.", "That check is of clean faces. Among spectators only two values were checked, water's binding among O on Ru and CO's barrier to burning among O on Rh (with 0.44 of a layer, against the measured 0.5), and the mean absolute error was 0.18 eV (20% of the mean size) in rev-vdW-DF2, 0.33 (37%) in r²SCAN+rVV10, 0.18 (21%) in optB88-vdW and 0.27 (30%) in RPBE. These are too few for a pass.", "A lower arrangement may exist. A fragment that is no step's reactant has seldom had such a start.", "Of 161 random states and tops on covered faces, a search twice as long from another seed found one lower by over 0.1 eV for 29 (18%), by 1.12 eV at most, and only a higher one for 25. It found one for 1 of the 2 that had none.", "In 14 random cases with no spin in the narrower cells, VASP's r²SCAN+rVV10 gave the saddles' heights over their two ends within 0.008 eV of this program's on average (1.0% of their mean size), and 0.04 eV at worst."], "search": "The learned potential PET-MAD relaxed 73 starts, and then 32 changes to the lowest. Some were set aside, as a spectator broke up (5 starts); it bonded to a spectator (4 starts); it broke up (2 starts). Another learned potential relaxed the lowest again. DFT relaxed 4 of the proposed structures.", "reaction": "2 H2O(g) + CH4(g) → COOH* + 3.5 H2(g)", "its_energy_eV": {"covered": {"rev-vdW-DF2": 1.02, "r²SCAN+rVV10": 1.11, "optB88-vdW": 0.95, "RPBE": 2.05, "range": "1.10 eV, 86% of their mean size (0.16 eV without RPBE)", "signs": "agree"}, "clean": {"rev-vdW-DF2": 1.01, "r²SCAN+rVV10": 1.11, "optB88-vdW": 0.96, "RPBE": 1.88}}, "rise_from_the_clean_face_eV": {"rev-vdW-DF2": 0.01, "r²SCAN+rVV10": 0.0, "optB88-vdW": -0.01, "RPBE": 0.17, "range": "0.18 eV, of values near zero (0.02 eV without RPBE)", "signs": "too near zero to tell"}, "in_rev-vdW-DF2": {"bonded": "O to 1 Ru; C to 1 Ru", "bonded_on_the_clean_face": "O to 1 Ru; C to 1 Ru", "bonds_to_the_slab_Å": {"O1–Ru(s)": [2.18], "C2–Ru(s)": [2.03]}, "own_bonds_Å": {"O1–C2": 1.27, "C2–O3": 1.36, "O3–H4": 0.98}, "bader_charge_e": -0.5, "bader_charges_e": {"O1": -1.11, "C2": 1.14, "O3": -1.08, "H4": 0.55}, "work_function_eV": {"the_layer_alone": 3.68, "with_it": 3.82}, "wavenumbers_cm-1": "85 139 150 249 333 462 596 683 1067 1193 1412 3495", "to_the_nearest_spectators_Å": ["O1–H(l) 2.20", "H4–H(l) 2.28", "H4–H(l) 2.81"], "structure_Å": "O1 0.00 0.00 1.96; C2 -0.48 -1.16 1.76; O3 -0.55 -1.94 2.87; H4 -0.81 -2.82 2.54; Ru(s) 0.20 0.61 -0.12; Ru(s) -1.12 -1.74 -0.07; H(l) -1.12 1.84 2.42; H(l) -3.05 -2.39 2.41; H(l) -2.50 -5.04 2.94"}, "notes": ["Some of the clean face's values are from a cell of another width."], "run_times": ["a search for a fragment's layers with the learned potential PET-MAD (226 atoms): 4,389 s on 16 vCPUs (AMD EPYC).", "anneals by molecular dynamics, and relaxations with a learned potential, and not DFT (142 atoms): 111 s on one shared H100.", "relaxations with a learned potential, and not DFT, 2 runs (142 to 146 atoms): 1 s each on one shared H100.", "rev-vdW-DF2 relaxation of a slab in our DFT code, 8 runs (142 to 146 atoms): 220 to 433 s each on 16 vCPUs (AMD EPYC, Intel Xeon).", "rev-vdW-DF2 single point on a slab in our DFT code, with a search for lower electronic states, 4 runs (142 to 146 atoms): 122 to 1,234 s each on 16 vCPUs (AMD EPYC, Intel Xeon).", "a search for a fragment's poses with the learned potential PET-MAD (104 atoms): 451 s on 16 vCPUs (AMD EPYC).", "a search for a fragment's poses among spectators with the learned potential PET-MAD (146 atoms): 479 s on 16 vCPUs (AMD EPYC).", "r²SCAN+rVV10 single point on a slab in our DFT code, with a search for lower electronic states, 2 runs (142 to 146 atoms): 384 to 554 s each on 16 vCPUs (AMD EPYC, Intel Xeon).", "optB88-vdW single point on a slab in our DFT code, with a search for lower electronic states, 2 runs (142 to 146 atoms): 143 to 156 s each on 16 vCPUs (AMD EPYC, Intel Xeon).", "RPBE single point on a slab in our DFT code, with a search for lower electronic states, 2 runs (142 to 146 atoms): 116 to 170 s each on 16 vCPUs (Intel Xeon).", "rev-vdW-DF2 force constants of an adsorbate by finite differences in our DFT code (146 atoms): 1,518 s on 16 vCPUs (Intel Xeon)."]}